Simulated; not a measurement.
{"formula": "BaSr2SbN", "space_group": "P4/mmm", "property": "electric field gradients and quadrupole couplings", "method": {"name": "r²SCAN+rVV10", "program": "dft", "known_error": "In our tests on 74 crystals, 83 quadrupole couplings of various elements lay typically 10% from the measured ones, and within 25% four times in five, though small ones can be far off."}, "notes": ["The gradients are for atoms at rest. Vzz is the tensor's principal value of largest size. A coupling is the size of eQVzz/h, for the isotope's tabulated quadrupole moment Q (Stone, IAEA, INDC(NDS)-0833, 2021).", "Spin–orbit coupling is left out, which can move the gradients at and beside Sb. In our tests it moved some heavy elements' by next to nothing, and Bi's in Bi₂Se₃ by over half."], "caution": "Some of these results are doubtful; see the notes after them.", "values": {"sites": {"Ba": {"Vzz_1e21_V_per_m2": -30.0, "asymmetry": 0.0, "isotope": "137Ba", "quadrupole_coupling_size_MHz": 171, "highest_NQR_line_MHz": 85.5}, "Sr": {"Vzz_1e21_V_per_m2": -20.7, "asymmetry": 0.01, "isotope": "87Sr", "quadrupole_coupling_size_MHz": 153, "highest_NQR_line_MHz": 25.5}, "Sb": {"Vzz_1e21_V_per_m2": 8.77, "asymmetry": 0.0, "Vzz_axis": "along c", "isotope": "121Sb", "quadrupole_coupling_size_MHz": 115, "highest_NQR_line_MHz": 34.5}, "N": {"Vzz_1e21_V_per_m2": -1.82, "asymmetry": 0.0, "isotope": "14N", "quadrupole_coupling_size_MHz": 0.898, "highest_NQR_line_MHz": 0.674}}}, "structure": {"cell": {"a": 5.211, "c": 5.419}, "sites": [["Ba", "1a", 0, 0, 0], ["Sr", "2e", 0, 0.5, 0.5], ["Sb", "1c", 0.5, 0.5, 0], ["N", "1b", 0, 0, 0.5]], "relaxed_in": "r²SCAN+rVV10", "starting_structure": "a calculated one from the Alexandria database"}, "ground_state": {"method": "r²SCAN+rVV10", "program": "dft", "energy_above_hull_meV_per_atom": 46, "magnetic_order": "none"}, "notes_on_the_results": {"notes": ["By Löwdin's projections, Sb's p orbital along the axis of Vzz holds 1.29 electrons, and the two across it 1.32 each on average. These counts move charge from anions to cations, so they compare only between sites with like neighbours, and to about 0.03 electron. In our tests an imbalance of under 0.2 electron followed the gradient poorly.", "At Ba, Sr and N, a coarser mesh of k-points may change the gradient by up to a quarter, or by 0.04 × 10²¹ V/m² where it is small.", "The remaining notes are on the crystal's structure and ground state.", "The ground state's bands, in r²SCAN+rVV10, touch or overlap only slightly, and that functional can close a real gap."]}, "run_times": {"this_property": ["r²SCAN+rVV10 single point with electric field gradients (5 atoms, 2,560 k-points): 8 s on 16 vCPUs (AMD EPYC).", "r²SCAN+rVV10 single point with electric field gradients (5 atoms, 1,296 k-points): 17 s on 4 vCPUs (AMD EPYC).", "r²SCAN+rVV10 single point (5 atoms, 588 k-points): 12 s on 4 vCPUs (AMD EPYC).", "Together these used 4.1 vCPU-minutes."]}}